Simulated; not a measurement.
{"formula": "CeMn2SnO6", "space_group": "R3", "property": "Mössbauer parameters", "of": {"nucleus": "119Sn"}, "method": {"name": "r²SCAN", "program": "dft", "known_error": "In our tests its isomer shifts missed 27 measured ones by 0.12 mm/s on average, and its splittings were typically a quarter off, and too large for tin(II)."}, "notes": ["The parameters are for atoms at rest. Velocities are for the γ ray of 23.87 keV. They are calculated without the U, on the structure and in the magnetic order that r²SCAN+U gave. The splitting has the sign of eQVzz, for the excited level's tabulated quadrupole moment Q of −132 mb (Stone, IAEA, INDC(NDS)-0833, 2021).", "The hyperfine field rests on the calculated magnetic order, leaves out its orbital and dipolar parts, and isn't given as a value. At Sb in Pd₂MnSb it was 15% too large (Phys. Rev. C 13, OSTI 7362589).", "The isomer shift is against CaSnO₃ or SnO₂, from the density at the nucleus by a straight line that is fitted to the measured shifts of 27 sites. How well it ranks similar crystals hasn't been tested.", "Spin–orbit coupling is left out, which can move the gradients at and beside Ce and Sn. In our tests it moved some heavy elements' by next to nothing, and Bi's in Bi₂Se₃ by over half.", "The gradients are those of the magnetic state, whose order, uneven filling of the orbitals or slight distortion can give a site a gradient or an asymmetry that the structure's symmetry forbids.", "The remaining notes are on the crystal's structure and ground state.", "In our tests on oxides of divalent Mn or Ni, the gap in r²SCAN with a U was mostly too narrow, by up to 1.8 eV.", "r²SCAN+U can choose the wrong magnetic order, or give one to a crystal that really has none."], "values": {"sites": {"Sn": {"isomer_shift_mm_per_s": 0.19, "quadrupole_splitting_mm_per_s": -0.14, "Vzz_1e21_V_per_m2": 1.64, "asymmetry": 0, "Vzz_axis": "along c", "contact_hyperfine_field_T": null}}}, "structure": {"cell": {"a": 5.501, "c": 14.687}, "sites": [["Ce", "3a", 0, 0, 0], ["Mn", "3a", 0, 0, 0.2157], ["Mn", "3a", 0, 0, 0.7224], ["Sn", "3a", 0, 0, 0.5074], ["O", "9b", 0.0103, 0.3643, 0.7742], ["O", "9b", 0.0473, 0.6725, 0.2684]], "relaxed_in": "r²SCAN+U (U = 1 eV on Ce and 1.7 eV on Mn)", "starting_structure": "a calculated one from the Alexandria database"}, "ground_state": {"method": "r²SCAN+U", "program": "dft", "energy_above_hull_meV_per_atom": 78, "magnetic_order": "ferrimagnetic"}, "notes_on_the_results": {"notes": ["At Sn the calculation gives a contact hyperfine field of size 4.5 T.", "By Löwdin's projections, Sn's valence shell holds 0.85 s and 1.52 p electrons, of which the p orbital along the axis of Vzz holds 0.50 electrons, and the two across it 0.51 each on average. These counts move charge from anions to cations, so they compare only between sites with like neighbours, and to about 0.03 electron. In our tests an imbalance of under 0.2 electron followed the gradient poorly. In a few test crystals an s electron was worth about +3.6 mm/s of shift, and a p electron −0.4.", "The remaining notes are on the crystal's structure and ground state.", "Its opposed Mn moments are equal, as in an antiferromagnet, and it counts as ferrimagnetic only because no symmetry relates their sites."]}, "run_times": {"this_property": ["r²SCAN single point (10 atoms, 4×4×4 k-mesh, spin-polarised): 19 s on 4 vCPUs (Intel Xeon).", "r²SCAN single point (10 atoms, 7×7×7 k-mesh, spin-polarised): 11 s on 16 vCPUs (Intel Xeon).", "r²SCAN single point with electric field gradients (10 atoms, 7×7×7 k-mesh, spin-polarised): 9 s on 16 vCPUs (AMD EPYC).", "r²SCAN single point (10 atoms, 7×7×7 k-mesh, spin-polarised): 37 s on 16 vCPUs (Intel Xeon).", "Together these used 16 vCPU-minutes."]}}